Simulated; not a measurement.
{"formula": "Fe2AlO4", "space_group": "I-4m2", "property": "band gap and magnetic moments under pressure", "method": {"name": "r²SCAN+U (U = 2.5 eV on Fe), from cells of slightly less and more volume with the shape and atoms relaxed, at 0 K", "program": "dft", "known_error": "In our tests of r²SCAN on nine mostly stiff crystals without moments, the gap's dE/d ln V was on average 1.0 eV from the measured one and its dE/dP 7 meV per GPa, though a soft crystal's error per GPa can be many times that, and those tests say nothing of a magnet's slopes."}, "notes": ["The remaining notes are on the crystal's structure and ground state.", "In our tests on oxides, the gap in r²SCAN with a U missed measured ones by 0.5 eV on average, and was about as often too wide as too narrow.", "r²SCAN+U can choose the wrong magnetic order, or give one to a crystal that really has none.", "With a U, an order of the d orbitals can distort a crystal far more than it really does."], "caution": "Some of these results are doubtful; see the notes after them.", "structure": {"cell": {"a": 5.88, "c": 8.252}, "sites": [["Fe", "8i", 0.2445, 0, 0.3742], ["Al", "2a", 0, 0, 0], ["Al", "2c", 0, 0.5, 0.25], ["O", "8i", 0.2482, 0, 0.1271], ["O", "8i", 0.2542, 0, 0.6231]], "relaxed_in": "r²SCAN+U (U = 2.5 eV on Fe)", "starting_structure": "a calculated one from the Materials Project"}, "values": {"gap_slope_with_pressure_meV_per_GPa": 1.2, "gap_slope_with_log_volume_eV": -0.24, "least_direct_gap_slope_with_log_volume_eV": -0.29, "log_moment_slope_with_log_volume": 0.05, "hydrostatic_bulk_modulus_GPa": 208}, "ground_state": {"method": "r²SCAN+U", "program": "dft", "energy_above_hull_meV_per_atom": 63, "band_gap_eV": 0.14, "magnetic_order": "antiferromagnetic", "kind_of_order_is_decided_in_this_method": false}, "notes_on_the_results": {"notes": ["With 1% less and more volume (steps of 0.01 in ln V), and the shape and atoms relaxed, in the same magnetic order, the pressure changes by +2.13 and −2.04 GPa, which is a bulk modulus of 208 GPa. Each 1% of volume changes a by 0.36% and c by 0.28%.", "The r²SCAN+U gap changes by +2 meV when squeezed and by −2 meV when stretched, so dE/d ln V is −0.24 eV and dE/dP is 1.2 meV per GPa.", "The least direct gap changes by +3 meV when squeezed and by −3 meV when stretched, so its dE/d ln V is −0.29 eV and its dE/dP is 1.4 meV per GPa.", "The integral of the spin density's size, which is 1.25 μB per atom, changes by −0.05% when squeezed and by +0.05% when stretched, so d ln m/d ln V is 0.05.", "A small strain leads to a lower energy, so the structure may be unstable, and these results are for it with its symmetry kept.", "A slope of under 1 eV in the volume is within the method's error, so even its sign is unsure.", "The remaining notes are on the crystal's structure and ground state.", "The crystal's structure is within 0.1 Å of space group Fd-3m.", "The crystal's relaxation began in space group Fd-3m with 14 atoms in the primitive cell, and didn't keep that symmetry.", "Another structure of this formula, one from the Materials Project in space group Imma, which starts out like the crystal and relaxes to a lower minimum, lies 6 meV per atom below the crystal.", "Against the structure on which the magnetic orders were first compared, the lowest one's relaxation shifts atoms by up to 0.04 Å."]}, "run_times": {"this_property": ["r²SCAN+U relaxation in a fixed cell, 5 runs (28 atoms, 150 k-points, spin-polarised): from 17 s (1 step) to 38 s (4 steps) on 16 vCPUs (AMD EPYC), summing to 2.2 min.", "r²SCAN+U single point with band energies, 3 runs (28 atoms, 150 k-points, bands at 68 k-points, spin-polarised): 24 to 42 s each on 16 vCPUs (AMD EPYC), summing to 98 s.", "Together these used 61 vCPU-minutes."]}}